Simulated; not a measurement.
{"formula": "Cs2RhU3O12", "space_group": "R-3m", "property": "orbital make-up of the electronic states", "method": {"name": "r²SCAN, with Löwdin's projections of the states", "program": "our DFT code", "known_error": "In our tests on 61 crystals, our DFT code and VASP agreed within 0.05 eV on a centre and 1 point on a share nine times in ten, but another choice of orbitals often changes a share by 10 to 60% of itself, and typically moves a centre by 0.1 eV, or by 0.3 for an early metal's d and 0.7 for a metal's p."}, "notes": ["Our DFT code projects the states on free atoms' orbitals, made orthogonal by Löwdin's method, and our own script averages over energy, so counts and shares are approximate.", "A shell's centre is the mean energy of the middle 80% of its filled states, over all its element's atoms, and its marks are the means around their 10% and 90% points. Its count includes its share of the bonds, so a formally empty shell has one too.", "What a shell has below the lowest energy that is counted, as in the 2s bands of N, O and F, is left out, so its count can be short.", "Energies are from the valence-band top, and states are counted down to −12 eV, or −17 for Cs 5p. A shell may have gaps between its marks, so its centre is a mean and needn't be a level. Weight in a distant band can pull a mark far out, and the centre too.", "In reality the 5f states of U are much changed by spin–orbit coupling and by correlation, which are left out, so their figures are only a rough guide.", "The shares of the highest filled and the lowest empty state are means over any states that are degenerate with them. Those within 0.3 eV can differ, since a flatter band nearby can outweigh that state.", "The rest of the states lies in shells that aren't named, such as most elements' outer s, or in no orbital, as between the atoms. Most metals' empty p shells aren't projected on, so their neighbours' counts and shares take in part of that weight.", "The empty d shell of Cs isn't projected on, so the other atoms' shares take in part of that weight.", "The d shell of U is wide enough to take in part of the neighbours' states, so its weight in the filled states can be too high.", "These states are calculated without spin–orbit coupling, which would split Cs 5p.", "The remaining notes are on the crystal's structure and ground state.", "The magnetic orders were compared without spin–orbit coupling, which is strong on Rh, and can change which is lowest.", "r²SCAN can choose the wrong magnetic order, or give one to a crystal that really has none."], "caution": "The crystal's structure or ground state is in some doubt; see the notes after the results.", "structure": {"cell": {"a": 7.881, "c": 17.955}, "sites": [["Cs", "6c", 0, 0, 0.3717], ["Rh", "3a", 0, 0, 0], ["U", "9d", 0.5, 0, 0.5], ["O", "18h", 0.1192, 0.8808, 0.9386], ["O", "18h", 0.127, 0.873, 0.1949]], "relaxed_in": "r²SCAN", "starting_structure": "a calculated one from the Alexandria database"}, "values": {"filled_shells": {"Cs 5p": {"electrons_per_atom": 5.9, "centre_eV": -7.32, "lower_mark_eV": -7.5, "upper_mark_eV": -7.0}, "Rh 4d": {"electrons_per_atom": 6.8, "centre_eV": -3.24, "lower_mark_eV": -5.9, "upper_mark_eV": -0.2}, "U 6d": {"electrons_per_atom": 1.7, "centre_eV": -3.86, "lower_mark_eV": -5.5, "upper_mark_eV": -2.2}, "U 5f": {"electrons_per_atom": 2.4, "centre_eV": -2.56, "lower_mark_eV": -4.0, "upper_mark_eV": -0.9}, "O 2p": {"electrons_per_atom": 4.6, "centre_eV": -2.85, "lower_mark_eV": -5.0, "upper_mark_eV": -1.1}}, "shares_within_0.3_eV_of_the_valence_band_top_percent": {"Rh 4d": 46, "O 2p": 40, "U 5f": 9, "U 6d": 2, "the rest": 3}, "shares_within_0.3_eV_of_the_conduction_band_bottom_percent": {"Rh 4d": 53, "O 2p": 30, "U 5f": 12, "U 6d": 3, "the rest": 2}, "shares_of_the_highest_filled_state_percent": {"Rh 4d": 49, "O 2p": 46, "U 6d": 3, "the rest": 2}, "shares_of_the_lowest_empty_state_percent": {"Rh 4d": 52, "O 2p": 25, "U 5f": 18, "U 6d": 2, "the rest": 3}}, "ground_state": {"method": "r²SCAN", "program": "our DFT code", "energy_above_hull_meV_per_atom": 34, "magnetic_order": "antiferromagnetic"}, "notes_on_the_results": {"notes": ["The highest energy at which Cs 5p holds most of the states is −7.19 eV, and the next band begins 0.70 eV above that.", "The remaining notes are on the crystal's structure and ground state.", "A distortion to a lower symmetry shifts atoms by up to 0.04 Å, which is averaged out in the structure that is given.", "The ground state's band edges weren't searched for again with spin–orbit coupling, so its gap with that may be too wide.", "Without a U, the gap in r²SCAN of a compound with moments on an open d shell can be several times too narrow."]}, "run_times": {"this_property": ["Our DFT code, r²SCAN single point with density of states (36 atoms, 75 k-points, 405-point k-mesh for the density of states, spin-polarised): 15 min on 16 vCPUs (Intel Xeon)."]}}